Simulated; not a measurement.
{"formula": "Tl2RhF8", "space_group": "C2/m", "property": "plasma frequency and Fermi velocity", "method": {"name": "r²SCAN", "program": "The DFT code and BoltzTraP2 26.3.1", "known_error": "In our tests on 28 metals, its plasma frequencies missed the measured ones by 13% in the median and were mostly too high, most of all in the magnets Fe and FeSn, at 1.7 and 2.6 times the measured."}, "notes": ["BoltzTraP2 interpolated the bands from 392 irreducible k-points. The sums over the Fermi surface are at 300 K, without spin–orbit coupling. The plasma frequency is Drude's, unscreened. All electrons are taken to have one mean free path λ, which isn't calculated. Correlations that make electrons heavier are left out."], "caution": "The crystal's structure or ground state is in some doubt; see the notes after the results.", "values": {"plasma_frequency_eV": 1.87, "rms_fermi_velocity_1e5_m_per_s": 2.91, "resistivity_times_mean_free_path_1e-16_ohm_m2": 43.9, "lowest_plasma_frequency_eV": 1.55, "highest_plasma_frequency_eV": 2.36, "resistivity_times_mean_free_path_along_best_axis_1e-16_ohm_m2": 30.3, "resistivity_times_mean_free_path_along_worst_axis_1e-16_ohm_m2": 59.0}, "structure": {"cell": {"a": 9.56, "b": 7.289, "c": 4.619, "beta": 109.17}, "sites": [["Tl", "4i", 0.3346, 0, 0.6368], ["Rh", "2a", 0, 0, 0], ["F", "4i", 0.1207, 0, 0.7307], ["F", "4i", 0.4143, 0, 0.1966], ["F", "8j", 0.1438, 0.1806, 0.251]], "relaxed_in": "r²SCAN", "starting_structure": "a calculated one from the Alexandria database"}, "ground_state": {"method": "r²SCAN", "program": "dft", "energy_above_hull_meV_per_atom": 70, "magnetic_order": "none"}, "notes_on_the_results": {"notes": ["The plasma frequency is 2.36 eV at 6° from the normal to the ab plane, 1.58 at 6° from a and 1.55 along b, with a root mean square of 1.87. On their own k-mesh, these sums have 0.22 states per eV and atom at the Fermi level.", "The resistivity times λ is 30.3 × 10⁻¹⁶ Ω m² at 12° from the normal to the ab plane, 54.5 at 12° from a and 59.0 along b, with a harmonic mean of 43.9.", "The remaining notes are on the crystal's structure and ground state.", "In our runs, under 1% of the halogen-rich crystals that began from a measured structure were metals without moments. So the real crystal may distort, split its valences or take moments, and have a gap, though HSE06 seldom opened one in such a metal's own structure."]}, "run_times": {"this_property": ["r²SCAN single point with band energies, 3 runs (11 atoms, 288 k-points): from 7 s (bands at 320 k-points) to 13 s (bands at 144 k-points) on 16 vCPUs, summing to 28 s.", "BoltzTraP2, band interpolation and Boltzmann transport, 2 runs (11 atoms, 2 bands): 2 s (144 irreducible k-points) and 2 s (392 irreducible k-points) on 4 vCPUs (AMD EPYC).", "Together these used 7.7 vCPU-minutes."]}}